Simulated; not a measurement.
{"property": "core-level binding energies and their shifts (XPS)", "surface": "bare α-Al₂O₃(0001)", "species": "Zr(NMe2)4 (tetrakis(dimethylamido)zirconium), adsorbed whole. Its Zr is bonded to 3 O of the surface; 3 of its N are each bonded to 1 Al of the surface.", "structure_from": "r²SCAN+rVV10 in our DFT code relaxed it, after a search with a learned potential. It's the lowest structure found in which the adsorbate stays whole, and its reactions, which may lead lower, weren't searched for. In that functional it lies at -6.40 eV from the clean slab and the free adsorbate.", "series": ["Core levels after adsorption of compounds of Zr on bare α-Al₂O₃(0001), changing the ligands", "Core levels after adsorption of Zr(NMe2)4 on bare oxides, changing the oxide", "Core levels after adsorption of Zr(NMe2)4 on α-Al₂O₃(0001), changing how the surface is ended"], "slab": "The slab was cut from the bulk crystal, with 4 Al–O₃–Al layers, of which the lowest is held. Its back is bare and relaxed. Here its cell has 56 Al, 84 O, Zr, 8 C, 4 N and 24 H in all, on 1.37 nm², which makes 0.73 of the added species per nm².", "definition": "A binding energy is the energy that takes one electron out of that atom's core shell, with the other electrons relaxed and the nuclei held, as in the main line of an X-ray photoelectron spectrum (XPS). It counts from the clean face's vacuum level, with the substrate's own lines held where they are on the clean face, as spectra are aligned in practice. A measured spectrum counts from the sample's Fermi level, and so lies several eV lower, so it's the distances between the lines here, the substrate's included, that compare with one. A shift is this line less the other, so that a positive one is a higher binding energy. Its initial-state part is the change in the depth of the shell's Kohn–Sham level without a hole, and its final-state part is the rest, which is negative where the hole is better screened. Satellites, multiplets and vibrations are left out.", "method": "Plane-wave PAW DFT in VASP 6.6.1, in r²SCAN, HSE06 and PBEsol, all on that one structure, with a cutoff of 450 eV, real-space projectors, Gaussian smearing of 0.05 eV, the Γ point, and the Coulomb kernel cut off across the vacuum. The PAW files are Al_GW, O, Zr_sv, C, N_GW and H. Each energy is the difference of two self-consistent total energies, with and without the hole (ΔSCF). The hole is spherical and has no spin, and the rest of the core is frozen. The runs have no spin. The electron leaves the slab. Our own classical correction turns the thin slab, with a hole in every cell, into a thick solid with one hole. It treats the hole as a charge in a layered dielectric (after Komsa and Pasquarello, Phys. Rev. Lett. 110, 095505, 2013), whose permittivity is the slab's own answer to a field in r²SCAN. With a hole the bands' fillings are held, with few or no empty bands, so VASP's warnings of too few bands and of their order are expected. The energy is minimised until a step gains under 3 meV, or for at most 16 steps (twice, if those still gain over 30), in PBEsol from the ground state's orbitals, and then in each other functional from the last one's. That aims at the state which grows out of the ground state, though where the hole pulls an empty level down, electrons can drift into it. Charges are Bader's, from critic2, and count the hole's own. They're only a rough guide to a shift, since a hole makes its atom's basin swell, and the border between two atoms of one element moves easily. So a species' gain of Bader electrons overstates what the hole draws from the slab, most of all where its atom is bonded to the surface. A bond here is a distance within about 0.4 Å of the sum of two covalent radii.", "scale": "The calculation gives only differences, so each functional is made to match one measured line of each element, which no shift depends on: Zr 3d5/2 at 178.8 eV from the Fermi level in zirconium (as given by the X-Ray Data Booklet), with HSE06 made to match r²SCAN on ZrCl4 gas instead; N 1s at 405.52 eV in NH3 gas (as given by Jana and Herbert, 2023); C 1s at 290.84 eV in CH4 gas (as given by Wang and Chong, 2025); O 1s at 539.9 eV in H2O gas (as given by Ozaki et al., 2016); Al 2p3/2 at 72.7 eV from the Fermi level in aluminium (as given by Preobrajenski et al., 2021), with HSE06 made to match r²SCAN on AlCl3 gas instead. ", "known_errors": "Our lab check was on OH, water and small molecules on oxides, half of them on TiO₂. r²SCAN missed 14 measured shifts between two lines of one element in one sample by 0.30 eV on average, or 11% of their mean size (HSE06 by 0.31 eV and PBEsol by 0.29 eV), and by 1.1 at most, and had the right sign in 14 of the 14 of 0.2 eV or more. It missed 4 distances between lines of unlike elements by 0.34 eV on average, or 0.16% (HSE06 by 0.26 eV and PBEsol by 0.53 eV), and by 0.5 at most. That met our own marks. It had no case like this one, with such a species on this sort of substrate, so these values' errors may be larger. A transition metal's own line in a compound is less sure: r²SCAN missed 6 measured shifts of Ti, Cr, Fe and Co between gases by 0.45 eV on average, or 18% (HSE06 by 0.30 eV). The scale of Zr and Al is set in a metallic crystal, and carries over to other materials less well. On such scales r²SCAN's binding energies of gases were off from measurements by -0.1 to +0.1 eV for Sn, -1.2 to -0.3 eV for Ti, -1.1 to -0.3 eV for Cr, +0.3 to +0.4 eV for Fe and +0.2 to +0.9 eV for Co (at most 0.3%), and no other element was tested. A distance between such a line and another element's has that error too, and shifts between like compounds should be surer. On the molecules by which we chose the PAW files, r²SCAN's shifts differed on average from those of all-electron PySCF, whose whole core relaxes, by 0.05 eV for Zr (2%; 4 molecules; 0.05 eV in the final-state part alone), 0.04 eV for N (1%; 8 molecules; 0.02 eV in the final-state part alone), 0.05 eV for C (1%; 10 molecules; 0.03 eV in the final-state part alone), 0.03 eV for O (2%; 8 molecules; 0.05 eV in the final-state part alone) and 0.15 eV for Al (6%; 6 molecules; 0.09 eV in the final-state part alone). In tests on a few insulators and semiconductors, a line moved by 0.03 eV on average and 0.16 at most with the holes twice as far apart, at the same coverage (21 holes, in PBEsol); by 0.03 eV on average and 0.10 at most with a thicker slab (9 holes, in PBEsol); by 0.01 eV on average and 0.08 at most with a finer k-mesh (15 holes, in PBEsol); by 0.03 eV on average and 0.13 at most with a cutoff of 600 eV and exact projectors (9 holes, in r²SCAN). Between our thin slabs of one compound, the distance of the substrate's own lines from each other varies by up to about 0.4 eV (0.7 in SrTiO₃). No shift of a surface species from a free molecule was checked against measurements, and such a one also has the error of the face's vacuum level. The lines are for this coverage, and include the field of the species in the other cells. In three PBEsol tests outside metals, a quarter of the coverage moved a line by 0.14 to 0.37 eV, or 14 to 27% of the species' change to the vacuum level. A line also depends on its structure: bonds 0.02 Å shorter moved one molecule's Hf 4f by 0.22 eV.", "substrate": {"about": "Its own lines are of a hole on one atom near the clean slab's middle, which is only 3 Å under its outermost atoms, moved by their initial-state shifts to the mean of that element's atoms there.", "binding_energy_eV": {"Al 2p3/2": {"r²SCAN": 78.69, "HSE06": 78.57, "PBEsol": 78.47}, "O 1s": {"r²SCAN": 535.34, "HSE06": 535.24, "PBEsol": 535.46}}, "electronic_permittivity_in_the_slab's_middle_in_r²SCAN": 3.2, "change_of_the_vacuum_level_from_the_clean_face's_in_r²SCAN_eV": -0.69}, "lines": [{"line": "Zr 3d5/2", "atom": "Zr1", "which_is": "Zr in Zr(NMe2)4, bonded to 4 N, and to 3 O of the surface", "atoms_like_it_with_itself": 1, "bond_lengths_ang": {"N": [2.11, 2.33, 2.34, 2.35], "surface O": [2.37, 2.38, 2.4]}, "height_over_the_clean_face's_outermost_heavy_atom_ang": 1.8, "binding_energy_eV": {"r²SCAN": 186.98, "HSE06": 187.03, "PBEsol": 186.62}, "shifts": [{"from": "free Zr(NMe2)4's Zr bonded to 4 N", "eV": {"r²SCAN": 1.76, "HSE06": 1.81, "PBEsol": 1.69}, "initial-state_part_in_r²SCAN_eV": 2.73, "final-state_part_in_r²SCAN_eV": -0.97}], "in_r²SCAN": {"bader_charge_without_and_with_the_hole_e": [2.49, 2.38], "species'_gain_of_bader_electrons_with_the_hole": 0.31, "correction_for_the_hole's_images_already_included_eV": 2.56}}, {"line": "N 1s", "atom": "N2", "which_is": "N in Zr(NMe2)4, bonded to 2 C and Zr, and to Al of the surface", "atoms_like_it_with_itself": 3, "bond_lengths_ang": {"C": [1.47, 1.49], "Zr": [2.34], "surface Al": [1.9]}, "height_over_the_clean_face's_outermost_heavy_atom_ang": 2.2, "binding_energy_eV": {"r²SCAN": 403.64, "HSE06": 403.72, "PBEsol": 403.81}, "shifts": [{"from": "free Zr(NMe2)4's N bonded to 2 C and Zr", "eV": {"r²SCAN": 0.79, "HSE06": 0.85, "PBEsol": 0.8}, "initial-state_part_in_r²SCAN_eV": 1.41, "final-state_part_in_r²SCAN_eV": -0.62}], "in_r²SCAN": {"bader_charge_without_and_with_the_hole_e": [-1.42, -1.29], "species'_gain_of_bader_electrons_with_the_hole": 0.15, "range_of_the_like_atoms'_initial-state_shifts_from_this_one_eV": [-0.07, 0.01], "correction_for_the_hole's_images_already_included_eV": 2.53}}, {"line": "C 1s", "atom": "C3", "which_is": "C in Zr(NMe2)4, bonded to 3 H and N", "atoms_like_it_with_itself": 8, "bond_lengths_ang": {"H": [1.09, 1.1, 1.1], "N": [1.45]}, "height_over_the_clean_face's_outermost_heavy_atom_ang": 4.6, "binding_energy_eV": {"r²SCAN": 290.63, "HSE06": 290.64, "PBEsol": 290.64}, "shifts": [{"from": "free Zr(NMe2)4's C bonded to 3 H and N (the mean of 8 such atoms, at 290.89 eV in r²SCAN, which lie from 290.81 to 290.98)", "eV": {"r²SCAN": -0.26, "HSE06": -0.28, "PBEsol": -0.22}, "initial-state_part_in_r²SCAN_eV": 0.65, "final-state_part_in_r²SCAN_eV": -0.91}], "in_r²SCAN": {"bader_charge_without_and_with_the_hole_e": [0.37, -0.75], "species'_gain_of_bader_electrons_with_the_hole": 0.16, "range_of_the_like_atoms'_initial-state_shifts_from_this_one_eV": [-0.11, 0.05], "correction_for_the_hole's_images_already_included_eV": 2.74}}, {"line": "N 1s", "atom": "N4", "which_is": "N in Zr(NMe2)4, bonded to 2 C and Zr", "atoms_like_it_with_itself": 1, "bond_lengths_ang": {"C": [1.45, 1.45], "Zr": [2.11]}, "height_over_the_clean_face's_outermost_heavy_atom_ang": 3.9, "binding_energy_eV": {"r²SCAN": 402.77, "HSE06": 402.81, "PBEsol": 402.99}, "shifts": [{"from": "free Zr(NMe2)4's N bonded to 2 C and Zr", "eV": {"r²SCAN": -0.07, "HSE06": -0.07, "PBEsol": -0.02}, "initial-state_part_in_r²SCAN_eV": 0.8, "final-state_part_in_r²SCAN_eV": -0.87}], "in_r²SCAN": {"bader_charge_without_and_with_the_hole_e": [-1.24, -1.19], "species'_gain_of_bader_electrons_with_the_hole": 0.19, "correction_for_the_hole's_images_already_included_eV": 2.68}}, {"line": "O 1s", "atom": "O5", "which_is": "surface O bonded to 3 Al, and to Zr of the species", "atoms_like_it_with_itself": 3, "bond_lengths_ang": {"Al": [1.78, 1.85, 1.97], "species Zr": [2.38]}, "height_over_the_clean_face's_outermost_heavy_atom_ang": -0.1, "binding_energy_eV": {"r²SCAN": 535.68, "HSE06": 535.64, "PBEsol": 535.79}, "shifts": [{"from": "the substrate's own line", "eV": {"r²SCAN": 0.34, "HSE06": 0.4, "PBEsol": 0.33}, "initial-state_part_in_r²SCAN_eV": 0.42, "final-state_part_in_r²SCAN_eV": -0.08}], "in_r²SCAN": {"bader_charge_without_and_with_the_hole_e": [-1.62, -0.94], "range_of_the_like_atoms'_initial-state_shifts_from_this_one_eV": [-0.01, 0.09], "correction_for_the_hole's_images_already_included_eV": 2.36}}, {"line": "Al 2p3/2", "atom": "Al6", "which_is": "surface Al bonded to 3 O, and to N of the species", "atoms_like_it_with_itself": 3, "bond_lengths_ang": {"O": [1.71, 1.71, 1.79], "species N": [1.89]}, "height_over_the_clean_face's_outermost_heavy_atom_ang": 0.3, "binding_energy_eV": {"r²SCAN": 78.04, "HSE06": 77.98, "PBEsol": 77.94}, "shifts": [{"from": "the substrate's own line", "eV": {"r²SCAN": -0.65, "HSE06": -0.59, "PBEsol": -0.54}, "initial-state_part_in_r²SCAN_eV": -0.78, "final-state_part_in_r²SCAN_eV": 0.13}], "in_r²SCAN": {"bader_charge_without_and_with_the_hole_e": [2.46, 2.92], "range_of_the_like_atoms'_initial-state_shifts_from_this_one_eV": [-0.06, 0.0], "correction_for_the_hole's_images_already_included_eV": 2.38}}], "agreement_of_the_functionals": {"shifts_whose_sign_they_agree_on": 5, "shifts_whose_sign_they_disagree_on": 0, "other_shifts_within_0.1_eV_of_zero_in_one_or_more": 1, "their_mean_span": "0.08 eV, or 12% of the shifts' mean size"}, "clean_face's_top_atoms'_binding_energies_in_r²SCAN_eV": ["Al bonded to 3 O, 0.0 Å deep: 79.04", "O bonded to 3 Al, 0.1 Å deep: 535.48", "Al bonded to 6 O, 1.0 Å deep: 78.19", "Al bonded to 6 O, 1.3 Å deep: 78.65"], "structure": {"about": "In Å, with z along the outward normal. The atoms with lines are numbered, and the rest of the species and the slab's nearest atoms follow.", "cell_ang": [[12.576, 0.0, 0.0], [-6.288, 10.891, 0.0], [0.0, 0.0, 23.0]], "atoms": ["Zr1 0.00 0.00 0.00", "N2 -0.70 -2.20 0.34", "C3 -1.17 -0.15 2.75", "N4 0.12 0.05 2.11", "O5 -1.14 -0.88 -1.89", "Al6 2.71 0.56 -1.50", "C 2.96 -0.66 0.85", "N 2.24 0.54 0.33", "C 2.60 1.82 0.99", "H 3.99 -0.39 1.09", "H 2.49 -1.10 1.73", "H 3.01 -1.42 0.07", "H 1.95 2.07 1.83", "H 2.55 2.62 0.26", "H 3.63 1.77 1.36", "C -2.96 1.62 0.90", "N -1.60 1.70 0.32", "C -0.85 2.80 0.96", "H -3.56 2.47 0.56", "H -3.46 0.71 0.56", "H -2.93 1.64 1.99", "H 0.11 2.95 0.47", "H -0.68 2.60 2.02", "H -1.40 3.75 0.86", "C 0.28 -3.02 1.07", "C -2.06 -2.47 0.88", "H 1.26 -2.94 0.61", "H 0.00 -4.08 1.04", "H 0.34 -2.71 2.12", "H -2.79 -1.80 0.42", "H -2.37 -3.49 0.62", "H -2.09 -2.37 1.96", "C 1.06 0.22 3.20", "H 2.07 0.38 2.88", "H 0.77 1.08 3.83", "H 1.05 -0.66 3.86", "H -1.98 -0.29 2.04", "H -1.16 -1.03 3.41", "H -1.44 0.71 3.38", "O 4.23 -0.05 -1.99", "O 2.43 2.16 -2.05", "Al -0.88 -2.60 -1.50", "O 1.34 -0.53 -1.88", "Al -2.67 -0.49 -2.85", "Al -1.81 2.09 -1.51", "Al 0.00 0.02 -3.23", "O 3.29 -2.47 -1.96", "O -0.19 1.45 -1.90", "O -3.79 -1.59 -1.96", "O -2.16 -3.62 -2.00", "O -1.57 0.46 -4.13", "O -3.06 1.04 -2.04", "O 0.66 -3.16 -2.03", "O 0.51 4.10 -1.96", "O -2.39 -1.93 -4.10", "O 0.40 -1.56 -4.13", "O -4.70 3.05 -1.96", "O -2.06 3.71 -1.99", "Al 5.37 1.05 -2.83", "Al 0.90 2.59 -2.85", "O 4.98 2.57 -1.96", "O 2.89 -1.08 -4.10", "Al 1.78 -2.05 -2.85"]}, "run_times": ["the ground state of a slab in VASP, in PBEsol and then r²SCAN and then HSE06, with its answer to a field (177 atoms): 2,102 s on 16 vCPUs (AMD EPYC).", "a core hole of a slab in VASP, in PBEsol and then r²SCAN and then HSE06, 6 runs (177 atoms): 1,368 to 1,855 s each on 16 vCPUs (AMD EPYC, Intel Xeon)."]}